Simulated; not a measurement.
{"step": "SiH2F2* → SiHF2* + H*", "face": "Mo₅Si₃(110)", "about": "Part of a network of reactions for the thermal atomic layer deposition of Mo5Si3 on itself. The slab was cut from the crystal at rev-vdW-DF2's lattice (a = 9.661, c = 4.905 Å), and is 6.8 Å thick, with its lowest 39% of atoms held and Si outermost. In rev-vdW-DF2 it had the lowest surface energy of 18 endings of 3 low-index faces that aren't polar, each in its smallest cell, at chemical potentials midway between those of the film's equilibria with its two neighbouring solids. In rev-vdW-DF2's tests of this slab with Cl, CO and an adatom, a finer k-mesh than the energies' moved an energy of adsorption by up to 0.01 eV (0.7%), a wider cell (where the site was the same) by 0.010 eV (0.5%), and more held layers by 0.11 eV (5.8%), where the percentages are of those energies' mean size.", "method": "Plane-wave PAW DFT in our DFT code. rev-vdW-DF2 made the structures and vibrations, from starts that learned potentials proposed, and r²SCAN+rVV10, optB88-vdW and RPBE are single points on those structures. optB88-vdW is close kin to rev-vdW-DF2, so their agreement shows little, and RPBE has no dispersion, so it binds large fragments too weakly. A star marks what is adsorbed. Each fragment is alone in its cell on a clean face, where a film that grows is crowded and rough. Energies are electronic, with no zero-point energy unless they say so. The slab is Mo30Si24, with its lowest 21 atoms held, in a cell of 1.01 nm² by 22.5 Å, with a dipole correction. Its k-mesh is 2×2 shifted for structures and 3×3 for energies, which are extrapolated from a Gaussian smearing of 0.2 eV. Each energy had a search for lower electronic states. rev-vdW-DF2's also tested for a magnet, and the other methods have spin only where it found one. Wavenumbers are with the slab held still, so by the reduced mass the stretch of a bond to one of its atoms is too low, by up to about half where that atom is much the lighter. Reactants and products are each at their lowest found, and apart, from runs that aren't among those timed here. For a metal complex that any cycle doses, a whole silane, H2, O2, O3 and N2O, that is only among the forms in which it lands from the gas. Free molecules and solids were relaxed in rev-vdW-DF2 too, in cells and meshes of their own, and each method has one cutoff for them and the slab. Atoms count as bonded within 1.22 times the sum of their covalent radii plus 0.1 Å, and hollows of different stacking aren't told apart.", "search": "The learned potential PET-MAD began 18 scans and 40 guesses with the bonds half made, and refined the lowest, which it also tried at 24 other places. Another learned potential climbed from 32 copies of the lowest tops. DFT tried 3 of the lowest paths, and a lower one may exist. Moves between sites and conformers are taken to be faster than the step. One calculator jumped between all these structures, which is the likely cause of any warning on its trajectory's energy.", "known_errors": ["Against 15 barriers of small molecules on Ru, Rh, Ir and NiAl, derived from measurements (three are those of functionals that match molecular beams, one of them RPBE), the mean absolute error was 0.41 eV (46% of the mean size) in rev-vdW-DF2, 0.50 (55%) in r²SCAN+rVV10, 0.35 (39%) in optB88-vdW and 0.16 (18%) in RPBE. On average rev-vdW-DF2 put the 7 from the gas 0.56 eV (77%) too low, the 5 splittings on the surface 0.29 eV (31%) too low and the 3 recombinations 0.28 eV (22%) too high. In rev-vdW-DF2, 29 differences between them of over 0.2 eV (0.87 on average) were 58% off, and 86% had the right sign. So rev-vdW-DF2 missed our pass mark (0.2 eV and 25%, with differences under 50% off and 85% right in sign). RPBE met it. Trends between faces are barely tested. No measured case had a halogen, a precursor or a large ligand, or was on Mo or a silicide.", "A random 162 steps were searched again on PET-MAD alone, about three times as hard and from another seed. In rev-vdW-DF2 its top was over 0.1 eV lower (about 14% of a typical barrier) in 24, and that much higher in 11. Only 10 of the lower ones were converged saddles that lead to the products, and those were at most 0.5 eV lower.", "As a test of the program alone, VASP made r²SCAN+rVV10 single points on the same structures for 1099 steps of smaller fragments without spin. Its barriers differed from our DFT code's by a mean 0.004 eV (0.6% of their mean size), and by at most 0.03."], "outcome": "The top is a saddle that was converged on DFT's forces, with a negative curvature along its mode. DFT relaxations from its two sides gave the structures before and after it. Those could stop at 0.05 eV/Å, so either may be a shelf and no true minimum.", "top_above_the_reactants_eV": {"rev-vdW-DF2": 0.03, "r²SCAN+rVV10": 0.05, "optB88-vdW": 0.03, "RPBE": 0.02, "range": "0.03 eV, of values near zero (0.02 eV without RPBE)"}, "top_above_the_free_molecule_eV": {"rev-vdW-DF2": -1.17, "r²SCAN+rVV10": -1.34, "optB88-vdW": -1.07, "RPBE": -0.54, "range": "0.80 eV, 78% of their mean size (0.27 eV without RPBE)", "signs": "agree"}, "reaction_energy_eV": {"rev-vdW-DF2": -0.68, "r²SCAN+rVV10": -0.66, "optB88-vdW": -0.72, "RPBE": -0.68, "range": "0.06 eV, 9% of their mean size (0.06 eV without RPBE)", "signs": "agree"}, "rates": {"about": "By transition-state theory, at kT/h over the highest in free energy of the top and the two sides, with no tunnelling, diffusion or count of equivalent paths. Where two fragments meet, a constant is per site, and is to be multiplied by both coverages. The adsorbate's atoms vibrate harmonically on a rigid slab, with imaginary modes and those under 50 cm⁻¹ raised to that, which understates the entropy of what is loosely bound.", "°C": [200, 300, 400], "forward": {"rev-vdW-DF2_zero_point_change_to_the_top_eV": -0.04, "rev-vdW-DF2_prefactor_over_the_top_at_300_°C_per_s": "2.2e+12", "log10_rate_constant_per_s": {"rev-vdW-DF2": [12.4, 12.4, 12.4], "r²SCAN+rVV10": [12.2, 12.3, 12.3], "optB88-vdW": [12.4, 12.4, 12.4], "RPBE": [12.5, 12.5, 12.5], "range": [0.3, 0.2, 0.2], "range_without_RPBE": [0.2, 0.1, 0.1]}}, "backward": {"rev-vdW-DF2_zero_point_change_to_the_top_eV": -0.03, "rev-vdW-DF2_prefactor_over_the_top_at_300_°C_per_s": "2.7e+12", "log10_rate_constant_per_s": {"rev-vdW-DF2": [5.1, 6.4, 7.4], "r²SCAN+rVV10": [5.1, 6.4, 7.4], "optB88-vdW": [4.8, 6.1, 7.1], "RPBE": [5.2, 6.5, 7.4], "range": [0.4, 0.4, 0.3], "range_without_RPBE": [0.3, 0.3, 0.3]}}, "from_the_gas": {"about": "Of an ideal gas that is trapped at every collision, and then either leaves or takes this step, on 15 sites a nm².", "collisions_per_site_and_s_at_10_Pa": [9800.0, 8900.0, 8200.0], "log10_chance_per_collision": {"rev-vdW-DF2": [0.0, 0.0, 0.0], "r²SCAN+rVV10": [0.0, 0.0, 0.0], "optB88-vdW": [0.0, 0.0, 0.0], "RPBE": [0.0, -0.1, -0.4], "range": [0.0, 0.1, 0.4], "range_without_RPBE": [0.0, 0.0, 0.0]}}}, "in_rev-vdW-DF2": {"apart": {"SiH2F2*": "Si to 2 Mo; H to 1 Mo (×2)", "SiHF2*": "Si to 2 Mo; H to 1 Mo", "H*": "H to 2 Mo"}, "along_the_path": {"before": {"eV_against_the_top_on_the_structures_mesh": -0.02, "parting_Si2–H3_Å": 1.68, "bonded": "Si to 2 Mo; H to 1 Mo (×2)"}, "top": {"eV_against_the_top_on_the_structures_mesh": 0.0, "parting_Si2–H3_Å": 2.0, "bonded": "Si to 2 Mo; H to 1 Mo and 1 Si; H to 1 Mo"}, "after": {"eV_against_the_top_on_the_structures_mesh": 0.0, "parting_Si2–H3_Å": 2.11, "bonded": "Si to 2 Mo; H to 1 Mo and 1 Si; H to 1 Mo"}}, "at_the_top": {"bonds_to_the_slab_Å": {"Si2–Mo(s)": [2.43, 2.62], "H3–Mo(s)": [1.78], "H3–Si(s)": [1.87], "H4–Mo(s)": [1.8]}, "own_bonds_Å": {"F1–Si2": 1.61, "Si2–H4": 1.64, "Si2–F5": 1.61}, "bader_charge_e": -0.54, "bader_charges_e": {"F1": -0.86, "Si2": 2.05, "H3": -0.33, "H4": -0.55, "F5": -0.85}, "work_function_eV": {"clean": 4.92, "with_it": 5.23}, "d_band_centre_of_the_bonded_atoms_when_clean_eV": -0.32, "largest_move_of_a_slab_atom_Å": 0.24, "wavenumbers_cm-1": "25i 76 114 162 199 297 362 382 473 631 814 849 1382 1595 1617", "structure_Å": "F1 0.00 0.00 2.25; Si2 -1.02 0.80 1.30; H3 -0.55 2.67 0.74; H4 -2.08 -0.42 1.01; F5 -1.95 1.58 2.36; Mo(s) -0.26 1.79 -0.79; Mo(s) -2.15 -0.31 -0.79; Si(s) 0.29 4.18 0.01"}}, "doubts": ["Some of these results are doubtful; see the notes after them."], "notes_on_the_results": {"doubts": ["On PET-MAD the molecule broke as it landed in 16 of 112 tries, so it probably also has a faster way to split than this one."]}, "run_times": ["a search for a fragment's poses with the learned potential PET-MAD (59 atoms): 822 s on 16 vCPUs (AMD EPYC).", "a search for a step's saddles with the learned potential PET-MAD (59 atoms): 660 s on 16 vCPUs (Intel Xeon).", "rev-vdW-DF2 search for a saddle and its ends in our DFT code, with the learned potential PET-MAD choosing the steps, 2 runs (59 atoms): 273 to 477 s each on 16 vCPUs (AMD EPYC).", "rev-vdW-DF2 relaxation of a slab in our DFT code (54 atoms): 20 s on 16 vCPUs (AMD EPYC).", "rev-vdW-DF2 single point on a slab in our DFT code, with a search for lower electronic states, 3 runs (54 to 59 atoms): 14 to 154 s each on 16 vCPUs (AMD EPYC, Intel Xeon).", "r²SCAN+rVV10 single point on a slab in our DFT code, with a search for lower electronic states, 2 runs (54 to 59 atoms): 66 to 105 s each on 16 vCPUs (AMD EPYC, Intel Xeon).", "optB88-vdW single point on a slab in our DFT code, with a search for lower electronic states, 2 runs (54 to 59 atoms): 19 to 33 s each on 16 vCPUs (AMD EPYC).", "RPBE single point on a slab in our DFT code, with a search for lower electronic states, 2 runs (54 to 59 atoms): 16 to 84 s each on 16 vCPUs (AMD EPYC, Intel Xeon).", "searches for saddles and their ends with a learned potential, and not DFT (59 atoms): 15 s on one shared H100.", "rev-vdW-DF2 force constants of an adsorbate by finite differences in our DFT code (59 atoms): 263 s on 16 vCPUs (AMD EPYC)."]}